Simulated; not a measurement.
{"formula": "CuGaSe2", "space_group": "I-42d", "property": "point defect", "of": {"defect": "interstitial H"}, "method": {"name": "HSE06 supercell at one k-point, with the atoms relaxed from where r²SCAN left them after a search in PBEsol, and corrected for its size, with r²SCAN's changes of energy in a larger supercell of 128 atoms", "program": "VASP 6.6.1, with our DFT code for the band gap and the permittivities, and pydefect 0.10.1 for the correction", "known_error": "Hydrogen's levels were 0.09 eV from measured ones on average in eight semiconductors; those tests had no larger supercell and no relaxation in the hybrid."}, "notes": ["Charges from +1 to −1 were calculated, in a supercell of 48 atoms whose images lie 10.5 Å apart. There, at one mean-value k-point, away from Γ, VASP relaxed 13 defect structures with PBEsol, and then, with r²SCAN, the best at each charge that the defect held. A relaxation stops, often at its first step in the second functional, once it is predicted to gain under 4 meV more in the first or 8 meV in the second, and that gain is counted. One that runs out of steps may have up to 50 meV left. The size correction (after Kumagai and Oba) uses a static permittivity of 11.7 to 12.5 by axis.", "Only its likeliest places were calculated, so a lower one may have been missed. Only the nearest neighbours are listed, so longer bonds may be left out.", "The remaining notes are on the crystal's structure and ground state.", "r²SCAN puts Cu's and Ag's filled d levels too high, so such a compound's gap is typically 0.6 to 1.1 eV too narrow, and can close."], "structure": {"cell": {"a": 5.608, "c": 11.099}, "sites": [["Cu", "4a", 0, 0, 0], ["Ga", "4b", 0, 0, 0.5], ["Se", "8d", 0.2464, 0.25, 0.125]], "relaxed_in": "r²SCAN", "starting_structure": "a measured one from the Crystallography Open Database"}, "values": {"host_band_gap_eV": 1.42, "stable_charges": [1, -1], "transition_levels": [{"charges": "+1/-1", "above_valence_band_eV": 1.03, "below_conduction_band_eV": 0.39}]}, "ground_state": {"method": "r²SCAN", "program": "our DFT code", "energy_above_hull_meV_per_atom": 0, "magnetic_order": "none"}, "notes_on_the_results": {"notes": ["VASP then relaxed the perfect cell and two of the defect's structures in HSE06, on the same lattice. The perfect cell's atoms moved by up to 0.03 Å, which gained 0.07 eV, and the defect's structures were given the same moves beforehand. The valence-band top is the perfect cell's highest level, moved by r²SCAN's step from its k-point to the true top. The gap of 1.42 eV is HSE06's by our DFT code on r²SCAN's structure, plus the 0.07 eV by which relaxing widened it at the cell's k-point.", "With r²SCAN, VASP also relaxed the states that are stable or nearly so in a larger supercell, of 128 atoms whose images lie 15.8 Å apart, and corrected them likewise. That changed their energies by −0.01 eV at +1 and +0.02 eV at −1. HSE06 wasn't run in that cell, and its energies at those charges are given the same changes.", "As the Fermi level rises through the gap, the defect's charge goes from +1 to −1. (+1/−1) lies 1.03 eV above the valence-band top and 0.39 eV below the conduction-band bottom. It takes more than one electron at once (negative U), and there the charge 0 lies 0.38 eV higher by a hydrogen-like estimate.", "Counting from the valence-band top, the study from r²SCAN's energies, in HSE06's gap of 1.35 eV on r²SCAN's structure, has (+1/−1) at 0.94 eV.", "At a charge of +1, it has 1 Se at 1.49 Å. At a charge of −1, it has 2 Ga at 1.80 Å.", "The defect's own relaxation in HSE06 gained 0.05 eV at +1 and 0.02 eV at −1.", "From H₂ gas at 1000 K and 1 bar, whatever else that would form, H⁺ costs 1.23 eV with the Fermi level at the valence-band top."]}, "run_times": {"this_property": ["Our DFT code, r²SCAN single point (8 atoms, 75 k-points): 12 s on 4 vCPUs (Intel Xeon).", "Our DFT code, HSE06 single point with band energies (8 atoms, 5×5×5 k-mesh, bands at 1 k-point): 2.5 min on 16 vCPUs (Intel Xeon).", "Our DFT code, r²SCAN single point with band energies (8 atoms, 5×5×5 k-mesh, bands at 4 k-points): 17 s on 4 vCPUs (Intel Xeon).", "Our DFT code, r²SCAN DFPT Γ-point phonons, permittivity and Born charges with their ground state (8 atoms, 245 k-points, 245-point k-mesh for the density and further k-points of its own for the field's response): 2.4 min on 16 vCPUs (Intel Xeon).", "pydefect, finite-size charge corrections, 17 runs: 2 to 3 s each on 4 vCPUs, summing to 43 s.", "Its runs, timed or not, include those on the perfect crystal, and the semilocal search for the defect's structures."]}}